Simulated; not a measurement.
{"material": "amorphous Zr₆₈P₁₉Si₈Pt₅", "family": "amorphous metals", "design": {"base": "Zr", "second": "Si", "second_percent": 8, "third": "P", "third_percent": 19, "fourth": "Pt", "fourth_percent": 5}, "nominal_atomic_percent": {"P": 19.0, "Pt": 5.0, "Si": 8.0, "Zr": 68.0}, "method": "The learned potential PET-MAD-S 1.6 cooled 6 melts of about 100 atoms (starting temperature 2500 to 2800 K) at 28 to 31 K/ps, with its pressure corrected to DFT's, to 45% of their starting temperature, and then to 300 K in a few ps. r²SCAN then relaxed each glass's atoms and volume at 0 K. So fast a quench leaves more disorder than a real glass has, and the composition may really crystallise or unmix. VASP then calculated the cells in r²SCAN at one k-point, without spin. A cell counts as relaxed if no force is over 0.15 eV/Å. For the moduli, our DFT code relaxed the atoms of each cell further, to a tolerance of 0.01 eV/Å, in r²SCAN at one k-point, at VASP's volume and with spin treated as in VASP. In the cells that gave moduli, no atom moved by more than 0.14 Å. Our DFT code then relaxed the atoms again under each of six strains, at ±1%. A cell gives no moduli if an atom then moves by over 0.15 Å. The cells that stay elastic may be stiffer than the others. A standard error from two or three cells can be far too small. One k-point is coarse for a metal, so a finer mesh could move the moduli either way. The moduli are Voigt's averages, an upper bound. Neighbours are counted within the mean of their solid-angle shells (but within 0.4 Å of the sum of their covalent radii for a pair of B or P with B, Si, P or Ge), and their means are over the atoms. The mean bond length averages each kind of bond's median. In the list of neighbours alone, the pairs of Zr with any metal are instead counted up to the first minimum in each pair's radial distribution function, pooled over our metallic glasses: 3.92 Å for Pt–Zr and 4.18 Å for Zr–Zr. Those minima are broad, and cutoffs that were 0.1 Å shorter would lower the count around Zr by 2%. The longest of those pairs needn't touch. The solid-angle shells leave out a large atom's furthest neighbours, so the mean coordination number is under this list's average of 12.8, and the mean bond length is shorter than it would be over this list's pairs. Counts up to those minima weren't in the check against measurements. The formation energy is from the elements' crystals and molecules, whose runs had their own cutoff and k-meshes, with no correction.", "check_against_measurements": {"summary": "Against measurements on amorphous metals, this method's mean error, and its root-mean-square error in a change, were: density 3% high and 9% (31 cases); Young's modulus 9% low and 17% (58 cases, and 2 with no value). Over amorphous materials of all sorts, they were 1% high and 2% for 50 bond lengths, and 1% high and 13% for 53 coordination numbers. No formation energy or thermal conductivity was compared. Magnetisations were compared almost only for alloys rich in Fe, Co and Ni. The spins start parallel, so a dilute alloy can keep a moment here and really be no ferromagnet, as Co₄₅Y₅₅ did, with 0.12 T. Moduli for which DFT relaxed the atoms under strain, as here, weren't compared with measurements. In those that were, a learned potential proposed how the atoms shift, which relaxes them less fully, and so gives stiffer values. So this record's method is probably further below measured moduli, on average, than that comparison shows.", "properties": {"density": {"bar": "missed, with an error in a change of 9%, against a bar of 5.5% and 80% for predicting no change", "least_change_taken_as_resolved": "10%"}, "Young's modulus": {"bar": "unchecked", "least_change_taken_as_resolved": "22%"}}}, "density_g_per_cm3": {"mean": 6.65, "standard_error": 0.017, "cells": 6}, "youngs_modulus_gpa": {"mean": 101.457, "standard_error": 3.292, "cells": 3}, "mean_coordination": {"mean": 11.763, "standard_error": 0.053, "cells": 6}, "mean_bond_length_angstrom": {"mean": 3.053, "standard_error": 0.003, "cells": 6}, "formation_energy_ev_per_atom": {"mean": -0.783, "standard_error": 0.005, "cells": 6}, "reuss_lower_bound_on_youngs_modulus_gpa": 91.712, "neighbours": {"P": {"Pt": {"number": 0.228, "median_distance_angstrom": 3.26}, "Zr": {"number": 8.114, "median_distance_angstrom": 2.725}}, "Pt": {"P": {"number": 0.867, "median_distance_angstrom": 3.26}, "Pt": {"number": 0.4, "median_distance_angstrom": 2.972}, "Si": {"number": 0.6, "median_distance_angstrom": 2.515}, "Zr": {"number": 9.267, "median_distance_angstrom": 2.923}}, "Si": {"Pt": {"number": 0.375, "median_distance_angstrom": 2.515}, "Si": {"number": 0.5, "median_distance_angstrom": 3.426}, "Zr": {"number": 8.542, "median_distance_angstrom": 2.817}}, "Zr": {"P": {"number": 2.267, "median_distance_angstrom": 2.725}, "Pt": {"number": 0.681, "median_distance_angstrom": 2.923}, "Si": {"number": 1.005, "median_distance_angstrom": 2.817}, "Zr": {"number": 10.647, "median_distance_angstrom": 3.342}}}, "notes_on_the_results": {"remarks": ["Cell 3 gave no elastic constants. An atom moved by over 0.15 Å under a strain of 1%, which doesn't count as elastic.", "Cell 4 gave no elastic constants. An atom moved by over 0.15 Å under a strain of 1%, which doesn't count as elastic.", "Cell 6 gave no elastic constants. An atom moved by over 0.15 Å under a strain of 1%, which doesn't count as elastic.", "For P–Pt and Si–Si, over half of the pairs counted lie more than 0.4 Å beyond the sum of their covalent radii, so the figures may take in near contacts as well as bonds."]}, "run_times": ["tight r²SCAN relaxation in our DFT code, 6 runs (97 to 103 atoms): 46 to 143 s each on 16 vCPUs (AMD EPYC, Intel Xeon).", "r²SCAN relaxations in our DFT code at a strain of each sign, 21 runs (97 to 103 atoms): 92 to 254 s each on 16 vCPUs (AMD EPYC, Intel Xeon)."]}